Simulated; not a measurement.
{"series": "Pd on Ge's site in different crystals", "what_changes": "the host, in order of its band gap", "about": "These values are gathered from the members' own records, and the series may have further members that aren't given here. A pair of members is compared in the methods that have both. The methods disagree on it if two put it in opposite orders, each by more than any stated margin, and it's otherwise too close to tell if one is within that margin. Signs are counted likewise. A percentage is null where the mean size is within the margin. Agreement between methods doesn't show that they're right.", "quantities": [{"quantity": "the donor level, at which it stops being positive, in eV below the conduction-band bottom", "methods_and_checks": ["Each member is one guest atom in a supercell at one k-point, corrected for the cell's size, and usually by a larger cell in r²SCAN, which in narrow gaps has four. With VASP its structures were searched for in PBEsol and relaxed in r²SCAN, with rVV10 where that is named. The hybrids HSE06 and DD-RSH-CAM, in our DFT code, start mainly from those and from each other's, and r²SCAN's levels are set against HSE06's band edges, so the three aren't independent. Spin–orbit coupling is left out. Where an element has several sites, members may be on different ones. A value that isn't settled is left out, and the members' own records have further doubts. On 104 measured levels r²SCAN was 14% of the gap off on average, which passed our mark. It missed on 3d metals on a site and in Ge. On 105 measured levels HSE06 was 13% of the gap off on average, which passed our mark. It missed on 3d metals on a site, on interstitials and in Ge. On 98 measured levels DD-RSH-CAM was 16% of the gap off on average, which passed our mark. It missed on 3d metals on a site, on interstitials, in Ge, on single acceptors, on interstitial hydrogen and on 3d metals. The tests of the method as it's run here weren't blind: the calculation, and our rules for which values count, were refined after results on those cases had been seen, though nothing was fitted to them. In earlier blind tests against measurement, all three passed our mark on hydrogen and missed it on single donors, and r²SCAN passed it on 3d metals and missed it on single acceptors. A level in the gap is never negative, so the tally of signs says nothing here."], "members": [{"member": "Ge (Fd-3m)", "note": "None is counted, though there may be one, in each method."}, {"member": "GeSi3 (P-4m2)", "r²SCAN": 0.68, "HSE06": 0.78, "DD-RSH-CAM": 0.73}, {"member": "GeSi (F-43m)", "r²SCAN": 0.89, "HSE06": 0.96, "DD-RSH-CAM": 0.88}, {"member": "GeSe (Pnma)", "note": "None is counted, though there may be one, in each method."}, {"member": "Ge4Se3S (P-1)", "note": "None was found in r²SCAN+rVV10 and HSE06. It isn't settled in DD-RSH-CAM."}, {"member": "Ge4SeS3 (P-1)", "note": "None was found in each method."}, {"member": "GeSe2 (I-42d)", "note": "It is (+2/0) in HSE06 and DD-RSH-CAM.", "r²SCAN+rVV10": 2.12, "HSE06": 2.17, "DD-RSH-CAM": 2.31}, {"member": "GeO2 (P4_2/mnm)", "note": "None was found in r²SCAN and HSE06. None is counted, though there may be one, in DD-RSH-CAM."}, {"member": "GeO2 (P3_121)", "note": "It is (+3/0) in HSE06 and DD-RSH-CAM.", "r²SCAN": 3.83, "HSE06": 4.08, "DD-RSH-CAM": 5.0}], "agreement": {"margin": 0.05, "all methods": {"on_each_member's_sign": {"agree": 4, "disagree": 0}, "on_each_pair's_order": {"agree": 6, "disagree": 0}}, "DD-RSH-CAM against HSE06": {"on_each_member's_sign": {"agree": 4, "disagree": 0}, "on_each_pair's_order": {"agree": 6, "disagree": 0}, "mean_difference": 0.233, "mean_absolute_difference_as_percent_of_the_mean_size": 14.9, "mean_absolute_difference_in_changes_between_members_as_percent_of_their_mean_size": 28.7}, "r²SCAN against HSE06": {"on_each_member's_sign": {"agree": 3, "disagree": 0}, "on_each_pair's_order": {"agree": 3, "disagree": 0}, "mean_difference": -0.14, "mean_absolute_difference_as_percent_of_the_mean_size": 7.2, "mean_absolute_difference_in_changes_between_members_as_percent_of_their_mean_size": 5.5}}}, {"quantity": "the acceptor level, at which it turns negative, in eV above the valence-band top", "methods_and_checks": ["Each member is one guest atom in a supercell at one k-point, corrected for the cell's size, and usually by a larger cell in r²SCAN, which in narrow gaps has four. With VASP its structures were searched for in PBEsol and relaxed in r²SCAN, with rVV10 where that is named. The hybrids HSE06 and DD-RSH-CAM, in our DFT code, start mainly from those and from each other's, and r²SCAN's levels are set against HSE06's band edges, so the three aren't independent. Spin–orbit coupling is left out. Where an element has several sites, members may be on different ones. A value that isn't settled is left out, and the members' own records have further doubts. On 104 measured levels r²SCAN was 14% of the gap off on average, which passed our mark. It missed on 3d metals on a site and in Ge. On 105 measured levels HSE06 was 13% of the gap off on average, which passed our mark. It missed on 3d metals on a site, on interstitials and in Ge. On 98 measured levels DD-RSH-CAM was 16% of the gap off on average, which passed our mark. It missed on 3d metals on a site, on interstitials, in Ge, on single acceptors, on interstitial hydrogen and on 3d metals. The tests of the method as it's run here weren't blind: the calculation, and our rules for which values count, were refined after results on those cases had been seen, though nothing was fitted to them. In earlier blind tests against measurement, all three passed our mark on hydrogen and missed it on single donors, and r²SCAN passed it on 3d metals and missed it on single acceptors. A level in the gap is never negative, so the tally of signs says nothing here."], "members": [{"member": "Ge (Fd-3m)", "r²SCAN": 0.46, "HSE06": 0.47, "DD-RSH-CAM": 0.46}, {"member": "GeSi3 (P-4m2)", "r²SCAN": 0.88, "HSE06": 0.84, "DD-RSH-CAM": 0.84}, {"member": "GeSi (F-43m)", "r²SCAN": 0.7, "HSE06": 0.65, "DD-RSH-CAM": 0.65}, {"member": "GeSe (Pnma)", "r²SCAN+rVV10": 0.56, "HSE06": 0.61, "DD-RSH-CAM": 0.51}, {"member": "Ge4Se3S (P-1)", "r²SCAN+rVV10": 0.55, "HSE06": 0.57, "DD-RSH-CAM": 0.47}, {"member": "Ge4SeS3 (P-1)", "r²SCAN+rVV10": 0.59, "HSE06": 0.68, "DD-RSH-CAM": 0.57}, {"member": "GeSe2 (I-42d)", "r²SCAN+rVV10": 0.92, "HSE06": 0.82, "DD-RSH-CAM": 0.93}, {"member": "GeO2 (P4_2/mnm)", "r²SCAN": 3.27, "HSE06": 2.9, "DD-RSH-CAM": 3.49}, {"member": "GeO2 (P3_121)", "r²SCAN": 3.17, "HSE06": 2.93, "DD-RSH-CAM": 4.24}], "agreement": {"margin": 0.05, "all methods": {"on_each_member's_sign": {"agree": 9, "disagree": 0}, "on_each_pair's_order": {"agree": 27, "disagree": 1, "too_close_to_tell": 8}}, "DD-RSH-CAM against HSE06": {"on_each_member's_sign": {"agree": 9, "disagree": 0}, "on_each_pair's_order": {"agree": 29, "disagree": 0, "too_close_to_tell": 7}, "mean_difference": 0.188, "mean_absolute_difference_as_percent_of_the_mean_size": 22.3, "mean_absolute_difference_in_changes_between_members_as_percent_of_their_mean_size": 46.8}, "r²SCAN against HSE06": {"on_each_member's_sign": {"agree": 5, "disagree": 0}, "on_each_pair's_order": {"agree": 9, "disagree": 0, "too_close_to_tell": 1}, "mean_difference": 0.138, "mean_absolute_difference_as_percent_of_the_mean_size": 9.1, "mean_absolute_difference_in_changes_between_members_as_percent_of_their_mean_size": 13.4}, "r²SCAN+rVV10 against HSE06": {"on_each_member's_sign": {"agree": 4, "disagree": 0}, "on_each_pair's_order": {"agree": 3, "disagree": 0, "too_close_to_tell": 3}, "mean_difference": -0.015, "mean_absolute_difference_as_percent_of_the_mean_size": 9.7, "mean_absolute_difference_in_changes_between_members_as_percent_of_their_mean_size": 73.2}}}, {"quantity": "formation energy from the elements at 0 K, with the Fermi level in mid-gap, in eV", "methods_and_checks": ["The guest comes from its element at 0 K, and any atom that it replaces returns to its own, so no compound limits their chemical potentials. The Fermi level is in the middle of HSE06's gap, and each method has its own lowest charge there. The elements have r²SCAN's structures and magnetic orders in each method, but for weak moments and moves worth under 0.05 eV, and any change that r²SCAN found in a larger supercell is added in each. Unless it's noted otherwise, the r²SCAN and rev-vdW-DF2 values are VASP's, shifted by our DFT code's difference from it on single points in r²SCAN. The HSE06 value comes from the same code and supercells as its levels, with no dispersion forces. The rev-vdW-DF2 value comes from single points in VASP on r²SCAN's structures and spins, at each charge within 0.5 eV of the lowest in r²SCAN. HSE06's and rev-vdW-DF2's formation energies haven't been checked against measurements."], "members": [{"member": "Ge (Fd-3m)", "note": "HSE06's value rests on elemental Pd, and a hybrid is poorly suited to a metal with partly filled d bands.", "r²SCAN": 0.83, "HSE06": 0.81, "rev-vdW-DF2": 0.54}, {"member": "GeSi3 (P-4m2)", "note": "HSE06's value rests on elemental Pd, and a hybrid is poorly suited to a metal with partly filled d bands.", "r²SCAN": 0.99, "HSE06": 0.93, "rev-vdW-DF2": 0.75}, {"member": "GeSi (F-43m)", "note": "HSE06's value rests on elemental Pd, and a hybrid is poorly suited to a metal with partly filled d bands.", "r²SCAN": 0.99, "HSE06": 0.99, "rev-vdW-DF2": 0.75}, {"member": "GeSe (Pnma)", "note": "The charge in mid-gap is −1 in r²SCAN+rVV10, −1 in HSE06, −2 in rev-vdW-DF2. HSE06's value rests on elemental Pd, and a hybrid is poorly suited to a metal with partly filled d bands.", "r²SCAN+rVV10": 0.58, "HSE06": 0.25, "rev-vdW-DF2": 0.78}, {"member": "Ge4Se3S (P-1)", "note": "The charge in mid-gap is −2 in r²SCAN+rVV10, −1 in HSE06, −2 in rev-vdW-DF2. HSE06's value rests on elemental Pd, and a hybrid is poorly suited to a metal with partly filled d bands.", "r²SCAN+rVV10": 0.48, "HSE06": 0.18, "rev-vdW-DF2": 0.76}, {"member": "Ge4SeS3 (P-1)", "note": "The charge in mid-gap is −1 in r²SCAN+rVV10, −1 in HSE06, −2 in rev-vdW-DF2. HSE06's value rests on elemental Pd, and a hybrid is poorly suited to a metal with partly filled d bands.", "r²SCAN+rVV10": 0.39, "HSE06": 0.11, "rev-vdW-DF2": 0.69}, {"member": "GeSe2 (I-42d)", "note": "HSE06's value rests on elemental Pd, and a hybrid is poorly suited to a metal with partly filled d bands.", "r²SCAN+rVV10": 1.71, "HSE06": 1.61, "rev-vdW-DF2": 1.54}, {"member": "GeO2 (P4_2/mnm)", "note": "HSE06's value rests on elemental Pd, and a hybrid is poorly suited to a metal with partly filled d bands.", "r²SCAN": 4.26, "HSE06": 4.35, "rev-vdW-DF2": 4.19}, {"member": "GeO2 (P3_121)", "note": "HSE06's value rests on elemental Pd, and a hybrid is poorly suited to a metal with partly filled d bands.", "r²SCAN": 7.19, "HSE06": 7.65, "rev-vdW-DF2": 6.73}], "agreement": {"margin": 0.1, "all methods": {"on_each_member's_sign": {"agree": 9, "disagree": 0}, "on_each_pair's_order": {"agree": 23, "disagree": 3, "too_close_to_tell": 10}}, "rev-vdW-DF2 against HSE06": {"on_each_member's_sign": {"agree": 9, "disagree": 0}, "on_each_pair's_order": {"agree": 23, "disagree": 3, "too_close_to_tell": 10}, "mean_difference": -0.0167, "mean_absolute_difference_as_percent_of_the_mean_size": 20.9, "mean_absolute_difference_in_changes_between_members_as_percent_of_their_mean_size": 22.4}, "r²SCAN against HSE06": {"on_each_member's_sign": {"agree": 5, "disagree": 0}, "on_each_pair's_order": {"agree": 9, "disagree": 0, "too_close_to_tell": 1}, "mean_difference": -0.094, "mean_absolute_difference_as_percent_of_the_mean_size": 4.3, "mean_absolute_difference_in_changes_between_members_as_percent_of_their_mean_size": 6.7}, "r²SCAN+rVV10 against HSE06": {"on_each_member's_sign": {"agree": 4, "disagree": 0}, "on_each_pair's_order": {"agree": 4, "disagree": 0, "too_close_to_tell": 2}, "mean_difference": 0.252, "mean_absolute_difference_as_percent_of_the_mean_size": 47.0, "mean_absolute_difference_in_changes_between_members_as_percent_of_their_mean_size": 15.5}}}]}